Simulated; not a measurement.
{"formula": "Sb4O5Br2", "space_group": "P2_1/c", "property": "effective masses", "method": {"name": "r²SCAN without spin–orbit coupling or phonons, as the bare bands' conductivity masses, averaged over each edge's carriers at 300 K", "program": "The DFT code and BoltzTraP2 26.3.1", "known_error": "In our tests against HSE06 with spin–orbit coupling, r²SCAN's mean masses were 8% off for the electrons of 12 semiconductors and 13% off for the holes of nine, which were mostly too light."}, "notes": ["The layers lie in the bc plane.", "A carrier's mass is the harmonic mean over directions.", "The distance to the next band is the least at one k-point, among the states within 0.1 eV of the edge.", "Spin–orbit coupling on its heavy atoms can change the masses markedly.", "Coordinates of k are in the reciprocal axes of the conventional cell.", "The remaining notes are on the crystal's structure and ground state.", "The gap in r²SCAN is typically 20 to 30% too narrow, by our tests.", "With spin–orbit coupling a gap in r²SCAN is usually too narrow, so it needn't be nearer the real one than the gap without."], "values": {"electron_mass_mₑ": 0.96, "electron_masses_by_direction_mₑ": {"at 6° from a": 0.69, "along b": 0.8, "at 6° from the normal to the ab plane": 2.5}, "electron_mass_within_layers_mₑ": 1.1, "electron_density_of_states_mass_mₑ": 1.7, "effective_density_of_conduction_states_at_300_K_per_cm3": 5.7e+19, "conduction_bottom_at": "zone-boundary point k = (0.5, 0, 0)", "distance_to_the_next_conduction_band_eV": 0.0, "hole_mass_mₑ": 0.7, "hole_masses_by_direction_mₑ": {"along b": 0.59, "at 6° from a": 0.64, "at 6° from the normal to the ab plane": 0.95}, "hole_mass_within_layers_mₑ": 0.72, "hole_density_of_states_mass_mₑ": 0.69, "effective_density_of_valence_states_at_300_K_per_cm3": 1.4e+19, "valence_top_at": "Γ", "distance_to_the_next_valence_band_eV": 0.31}, "structure": {"cell": {"a": 6.728, "b": 5.199, "c": 13.48, "beta": 98.48}, "sites": [["Sb", "4e", 0.171, 0.2236, 0.5551], ["Sb", "4e", 0.1942, 0.6103, 0.7993], ["O", "2a", 0, 0, 0], ["O", "4e", 0.0677, 0.0064, 0.4187], ["O", "4e", 0.067, 0.1643, 0.2093], ["Br", "4e", 0.484, 0.2089, 0.8824]], "relaxed_in": "r²SCAN", "starting_structure": "a measured one from the Crystallography Open Database"}, "ground_state": {"method": "r²SCAN", "program": "dft", "energy_above_hull_meV_per_atom": 0, "magnetic_order": "none"}, "run_times": {"this_property": ["r²SCAN single point with band energies, 6 runs (22 atoms, 24 k-points): from 13 s (bands at 39 k-points) to 43 s (bands at 320 k-points) on 16 vCPUs (AMD EPYC), summing to 3.1 min.", "BoltzTraP2, band interpolation and Boltzmann transport (22 atoms, 8 bands, 771 irreducible k-points): 19 s on 4 vCPUs (Intel Xeon).", "Together these used 51 vCPU-minutes."]}}